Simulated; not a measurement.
{"formula": "YbC2", "space_group": "I4/mmm", "property": "magnetic ground state among collinear orders", "method": {"name": "r²SCAN", "program": "dft", "known_error": "On compounds of Ce, Yb and the actinides in our tests, it told rightly whether a magnet has a net moment or is an antiferromagnet in 29 of 41, and gave moments to 30 of 43 that have no magnetic order."}, "notes": ["The moments are spins alone, and a site's is that within a sphere whose radius is about 0.4 of its atom's shortest bond.", "The values with spin–orbit coupling rest on a further run, with no atom moved and the spins started along c. All the others leave it out.", "r²SCAN binds trivalent Yb too weakly, by about 0.6 eV for each Yb atom beyond its usual error, and divalent YbCl₂ by 0.4, in our tests against measurement. It also puts Yb's filled 4f levels too high, which narrows the gap of a compound of divalent Yb or closes it."], "caution": "Some of these results are doubtful; see the notes after them.", "structure": {"cell": {"a": 3.682, "c": 6.177}, "sites": [["Yb", "2a", 0, 0, 0], ["C", "4e", 0, 0, 0.397]], "relaxed_in": "r²SCAN", "starting_structure": "a calculated one from the Materials Project"}, "values": {"magnetic_order": "ferromagnetic", "kind_of_order_is_decided_in_this_method": false, "net_moment_μB_per_formula_unit": 0.24, "magnetisation_T": 0.068, "site_moments_μB": {"Yb": 0.28}, "spin_polarisation_at_fermi_level_percent": -88, "with_spin_orbit": {"sizes_of_spin_moments_μB": {"Yb": 0.17}, "net_spin_moment_μB_per_formula_unit": 0.16}, "without_it_on_the_same_k_points": {"sizes_of_spin_moments_μB": {"Yb": 0.28}, "net_spin_moment_μB_per_formula_unit": 0.25}, "list_of_orders": [{"order": "spins opposed in all of the Yb–Yb pairs at 3.68 Å and half at 4.04 Å", "energy_meV_per_magnetic_atom": -1.2}, {"order": "parallel spins", "energy_meV_per_magnetic_atom": 0}, {"order": "parallel spins (0.3 μB on only half of the Yb)", "energy_meV_per_magnetic_atom": 0.5}, {"order": "spins opposed in none of the Yb–Yb pairs at 3.68 Å and all at 4.04 Å", "energy_meV_per_magnetic_atom": 1.0}]}, "ground_state": {"method": "r²SCAN", "program": "dft", "energy_above_hull_meV_per_atom": 3}, "notes_on_the_results": {"notes": ["By their coarse meshes of k-points, the list's energies can be several meV off.", "The polarisation is averaged over about 0.1 eV, and is negative since it favours the minority spin.", "The magnetic order is undecided, since the lowest states are too close to rank with confidence. The values are for one of them. DFT often gives a metal weak moments that the real one lacks, so this one's may not be real.", "This is the lowest state found from five collinear starts. The list's distances and energies, per Yb, are from rougher runs with fewer k-points, on the structure relaxed from parallel spins. With the full k-points, and relaxed only where that promised a gain, the best other state lies within 0.1 meV per Yb of it. The list leaves out the state without moments, which lies at +10.4.", "Spin–orbit coupling takes the ground state's density of states at the Fermi level from 1.06 to 1.80 per eV per atom. So large a change may come from a sharp peak, and is then unreliable."]}}